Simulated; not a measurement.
{"conductor": "Os2Al3 (Os2Al3 type)", "space_group": "I4/mmm (139)", "shape": "a free-standing wire along [100]", "atoms_in_the_bare_cut's_repeat": "Al19Os13", "nominal_diameter_nm_at_r²SCAN's_lattice": 1.34, "series": ["The wires of Os2Al3 (Os2Al3 type) along [100]", "Conductors' bare wires of about 1.25 nm in diameter"], "about": "The ballistic conductance counts the channels that are open along the current, with the atoms at rest. It's the most that this perfect periodic structure could pass, with ideal contacts, and isn't a resistivity: a real line conducts far less once it's longer than a mean free path, and roughness can scatter its surface's states most.", "method": "Plane-wave PAW DFT in VASP, in r²SCAN, PBEsol, RPBE and PBEsol+SOC, at 450 eV, with the datasets Al and Os, about 11 Å of vacuum and no dipole correction. The structure is r²SCAN's, and in PBEsol and RPBE it's scaled evenly to that method's own bulk volume, without being relaxed again. PBEsol+SOC adds spin–orbit coupling to PBEsol's converged potential, without further self-consistency. The self-consistent run, which gives the work function, has a Gaussian smearing of 0.06 eV, and k-points that span 60 Å or more. In its fixed potential we took the bands and their slopes at 63 k-points in r²SCAN, on a mesh that is 3 times as fine near the Fermi level. Our own script then continued each level linearly across its cell of that mesh, found the chemical potential at 300 K, and averaged the number of open channels over the electrons' energies. The bulk's values are calculated likewise, along the same direction. The nominal diameter and cross-section are those of a cylinder that holds the conductor's atoms at the bulk's mean volume for an atom. The excess energy is at 0 K, over as much of the bulk crystal as its atoms make, with the rest as Os metal. That is a lower bound, as the conductor may form a richer compound before it can stand beside that element. 1 fΩ m² is 10⁻¹⁵ Ω m², and one quantum is 77.5 µS.", "structure_found_by": "Of the round cuts of about this diameter through the crystal, we took the one that breaks the fewest bonds for its girth and keeps near the formula, by a count of bonds and not by DFT. It keeps r²SCAN's bulk lattice along its axis, in the shortest repeat. PBEsol relaxed all its atoms, both as cut and from a shaken start with no symmetry. The shaken one ended no lower, to within 9 meV, so r²SCAN then relaxed the other. Longer repeats and other packings weren't searched, so it needn't be the lowest form, and a real wire might reconstruct or break up. r²SCAN's relaxation has 0.1 eV of smearing, and k-points that span 80 Å or more. With those it also tried a start with parallel moments and one with mixed signs. The cell is 0.020 eV lower with moments, so it was relaxed again with them, and the other methods start from those. Each method's final run also started from larger moments, whose state is taken, with no further relaxation, if it's over 3 meV lower. Another magnetic order may be lower still.", "tests": "Our sums gave free electrons' exact conductance within 1% in one, two and three dimensions, but they can miscount at a node or a small gap, usually upwards, unless the mesh there is very fine. Several metals' bulk conductances are within about 1% of those that a second code, our DFT code, gave by another method, and CoSi's and CuAl2's within 3%. A finer mesh moved most tested bulks' by at most about 1%. In six wires, of Cu, Ru, Mo, NiAl, CoSi and NbAs, a cutoff of 600 eV, 5 Å more vacuum or denser k-points in the self-consistent run moved r²SCAN's conductance by at most 1.3%, its excess energy by 0.2% and its work function by 0.09 eV (2%). Two other settings matter more. ", "lab_check": "The conductance hasn't been checked against measurements. The work functions missed our check, on 24 clean faces of ten elements, in films of 1.5 nm or more, against Derry, Kern and Worth's recommended values (as arXiv:1902.07811 quotes them). On average r²SCAN's were 0.28 eV (5.9%) off, PBEsol's 0.20 eV (4.2%) and RPBE's 0.41 eV (8.7%), mostly too low, where our mark was 5%. Their changes between faces were 38 to 43% off, against a mark of 35%, though about 89% had the right sign.", "doubts": ["Some of these results are doubtful; see the notes after them."], "results": {"r²SCAN": {"ballistic_conductance_along": {"[100]": {"in_quanta_of_2e2_over_h": 10.5, "per_area_of_the_cross_section_per_fOhm_m2": 0.58, "the_bulk's_per_fOhm_m2": 0.534, "over_the_bulk's": 1.09, "quanta_with_the_chemical_potential_shifted_by_eV": {"-0.2": 11.2, "-0.1": 11.5, "+0.1": 10.8, "+0.2": 11.3}, "percent_in_the_up_spin": 50, "conductivity_over_the_bulk's_if_all_states_had_one_lifetime": 0.826}}, "density_of_states_at_the_chemical_potential_per_eV_and_atom_of_the_conductor": 0.392, "the_bulk's_density_of_states": 0.296, "work_function_eV": 4.35, "excess_energy_eV_per_atom": 0.663, "excess_energy_per_nominal_surface_J_m2": 2.6, "moments_in_the_atoms'_spheres_muB": {"least": -0.2, "most": 0.42, "sum": 0.82}}, "PBEsol": {"lengths_scaled_by": 0.9995, "ballistic_conductance_along": {"[100]": {"in_quanta_of_2e2_over_h": 11.9, "per_area_of_the_cross_section_per_fOhm_m2": 0.655, "the_bulk's_per_fOhm_m2": 0.558, "over_the_bulk's": 1.18, "quanta_with_the_chemical_potential_shifted_by_eV": {"-0.2": 12.3, "-0.1": 11.8, "+0.1": 11.6, "+0.2": 12.9}, "conductivity_over_the_bulk's_if_all_states_had_one_lifetime": 0.843}}, "density_of_states_at_the_chemical_potential_per_eV_and_atom_of_the_conductor": 0.597, "the_bulk's_density_of_states": 0.339, "work_function_eV": 4.39, "excess_energy_eV_per_atom": 0.674, "excess_energy_per_nominal_surface_J_m2": 2.65, "moments_in_the_atoms'_spheres_muB": "none"}, "RPBE": {"lengths_scaled_by": 1.0121, "ballistic_conductance_along": {"[100]": {"in_quanta_of_2e2_over_h": 11.8, "per_area_of_the_cross_section_per_fOhm_m2": 0.635, "the_bulk's_per_fOhm_m2": 0.537, "over_the_bulk's": 1.18, "quanta_with_the_chemical_potential_shifted_by_eV": {"-0.2": 12.2, "-0.1": 12.0, "+0.1": 11.8, "+0.2": 12.8}, "conductivity_over_the_bulk's_if_all_states_had_one_lifetime": 0.859}}, "density_of_states_at_the_chemical_potential_per_eV_and_atom_of_the_conductor": 0.589, "the_bulk's_density_of_states": 0.349, "work_function_eV": 4.23, "excess_energy_eV_per_atom": 0.576, "excess_energy_per_nominal_surface_J_m2": 2.21, "moments_in_the_atoms'_spheres_muB": "none"}, "PBEsol+SOC": {"lengths_scaled_by": 0.9995, "ballistic_conductance_along": {"[100]": {"in_quanta_of_2e2_over_h": 10.6, "per_area_of_the_cross_section_per_fOhm_m2": 0.585, "the_bulk's_per_fOhm_m2": 0.565, "over_the_bulk's": 1.03, "quanta_with_the_chemical_potential_shifted_by_eV": {"-0.2": 10.5, "-0.1": 11.2, "+0.1": 11.4, "+0.2": 11.8}, "conductivity_over_the_bulk's_if_all_states_had_one_lifetime": 0.854}}, "density_of_states_at_the_chemical_potential_per_eV_and_atom_of_the_conductor": 0.564, "the_bulk's_density_of_states": 0.395}}, "agreement_on_the_conductance_per_area": {"[100]": {"range_across_methods_as_percent_of_their_mean": 12, "it_is": "within 3% of the bulk's in at least one method"}}, "inside_the_wire": {"about": "In r²SCAN. The shares of the conductance along [100] weigh each state by its projections on the atoms' spheres, which favour d orbitals.", "a_bond_joins_atoms_of_the_ideal_cut_within_A": 3.2, "percent_of_the_bulk's_bonds_lost": 19, "mean_change_in_a_bond's_length_percent": -1.0, "widest_distance_across_between_nuclei_A": 12.7, "percent_of_atoms_that_lost_a_bond": 62, "percent_of_the_conductance_on_those": 83}, "structure_in_r²SCAN": {"repeat_A": [[3.1062, 0.0, 0.0]], "currents'_directions": {"[100]": [1.0, 0.0, 0.0]}, "atoms_A": [["Al", 0.0, 6.37, 11.74], ["Al", 1.553, 4.841, 10.31], ["Al", 1.553, 7.92, 10.272], ["Os", 0.0, 6.374, 9.003], ["Os", 1.553, 4.843, 13.007], ["Os", 1.553, 7.861, 13.012], ["Al", 0.0, 3.298, 11.784], ["Al", 0.0, 9.434, 11.812], ["Os", 0.0, 3.302, 9.097], ["Al", 0.0, 6.328, 14.505], ["Al", 1.553, 4.765, 7.554], ["Os", 0.0, 9.576, 9.1], ["Al", 1.553, 7.823, 7.507], ["Al", 1.553, 1.76, 10.342], ["Al", 0.0, 3.271, 14.483], ["Os", 1.553, 1.708, 12.961], ["Al", 0.0, 9.319, 14.583], ["Al", 1.553, 11.077, 10.407], ["Os", 0.0, 6.224, 5.983], ["Os", 1.553, 4.759, 15.92], ["Os", 1.553, 10.904, 13.14], ["Os", 1.553, 7.81, 15.969], ["Al", 1.553, 1.766, 7.612], ["Os", 0.0, 3.189, 6.137], ["Al", 0.0, 0.149, 11.713], ["Al", 1.553, 10.588, 7.356], ["Os", 0.0, 9.226, 5.994], ["Os", 0.0, 0.293, 9.125], ["Al", 0.0, 6.262, 17.2], ["Al", 1.553, 4.608, 4.828], ["Al", 0.0, 12.592, 12.292], ["Al", 1.553, 7.759, 4.736]], "their_moments_muB": [0.0, 0.0, 0.0, 0.0, 0.03, -0.01, 0.0, 0.0, 0.0, -0.01, 0.0, 0.01, 0.0, 0.0, -0.01, -0.03, 0.0, 0.0, 0.03, 0.42, 0.0, 0.16, 0.0, -0.2, 0.0, 0.0, 0.22, 0.17, 0.0, 0.0, 0.0, 0.0]}, "notes_on_the_results": {"doubts": ["It has moments in r²SCAN, unlike the bulk in these runs. r²SCAN tends to overestimate a metal's moments, so they may be too large or spurious.", "The methods differ by over half on the largest moment, which is part of their spread.", "Its moments gain only 20 meV, on few k-points, and weren't checked on denser ones, which removed some such gains in other wires."]}, "run_times": ["r²SCAN relaxation of a bulk crystal, in VASP, 4 runs (2 to 5 atoms): 18 to 587 s each on 16 vCPUs (AMD EPYC, Intel Xeon).", "r²SCAN bands of a bulk crystal, in VASP (5 atoms): 2,963 s on 32 vCPUs (AMD EPYC).", "PBEsol relaxation of a bulk crystal, in VASP, 4 runs (2 to 5 atoms): 9 to 147 s each on 16 vCPUs (AMD EPYC, Intel Xeon).", "PBEsol bands of a bulk crystal, in VASP (5 atoms): 611 s on 32 vCPUs (AMD EPYC).", "RPBE relaxation of a bulk crystal, in VASP, 4 runs (2 to 5 atoms): 13 to 230 s each on 16 vCPUs (AMD EPYC, Intel Xeon).", "RPBE bands of a bulk crystal, in VASP (5 atoms): 566 s on 32 vCPUs (AMD EPYC).", "PBEsol bands with spin–orbit coupling of a bulk crystal, in VASP (5 atoms): 3,142 s on 32 vCPUs (Intel Xeon).", "PBEsol relaxation of a wire, in VASP, 2 runs (32 atoms): 572 to 713 s each on 32 vCPUs (AMD EPYC, Intel Xeon).", "r²SCAN relaxation of a wire, in VASP, 2 runs (32 atoms): 1,239 to 1,671 s each on 32 vCPUs (AMD EPYC, Intel Xeon).", "r²SCAN single point of a wire, in VASP, 3 runs (32 atoms): 1,227 to 2,134 s each on 32 vCPUs (AMD EPYC, Intel Xeon).", "r²SCAN bands of a wire, in VASP (32 atoms): 3,633 s on 32 vCPUs (AMD EPYC).", "r²SCAN single point of a bulk crystal, in VASP, 2 runs (2 to 5 atoms): 65 to 965 s each on 16 vCPUs (AMD EPYC).", "PBEsol bands of a wire, in VASP (32 atoms): 1,595 s on 32 vCPUs (Intel Xeon).", "PBEsol single point of a wire, in VASP (32 atoms): 515 s on 32 vCPUs (AMD EPYC).", "PBEsol single point of a bulk crystal, in VASP, 2 runs (2 to 5 atoms): 17 to 366 s each on 16 vCPUs (AMD EPYC, Intel Xeon).", "RPBE bands of a wire, in VASP (32 atoms): 3,418 s on 32 vCPUs (Intel Xeon).", "RPBE single point of a wire, in VASP (32 atoms): 808 s on 32 vCPUs (Intel Xeon).", "RPBE single point of a bulk crystal, in VASP, 2 runs (2 to 5 atoms): 18 to 613 s each on 16 vCPUs (AMD EPYC).", "PBEsol bands with spin–orbit coupling of a wire, in VASP (32 atoms): 4,611 s on 32 vCPUs (AMD EPYC)."]}